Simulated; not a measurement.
{"formula": "MgZnSe2", "space_group": "Cm", "property": "relaxed structure and formation energy", "method": {"name": "r²SCAN+rVV10", "program": "dft", "known_error": "On compounds with a large volume per atom in our tests, it missed measured formation enthalpies by 0.06 eV per atom and volumes by 1.7% on average. Its competing phases and elements may have used one too. Put on one zero, their energies agreed within 0.13 meV per atom in nine of ten, but about one magnetic run in fifty ended in another state."}, "notes": ["A learned potential took the relaxation's first steps, and DFT finished it. No distortion of lower symmetry was looked for, except any that an order of spins or orbitals brings, so the crystal may be unstable against one.", "The hull is built from a list of measured and predicted phases of these elements, in the same method. Most of those were relaxed by a learned potential and then loosely by DFT, which in a few left the potential's cell as it was.", "A label such as Mg1 counts that element's sites, in the structure's order.", "The formation energy is relative to hcp Mg, hcp Zn and trigonal Se.", "The gap in r²SCAN+rVV10 is typically 20 to 30% too narrow, by our tests."], "values": {"formation_energy_eV_per_atom": -1.125, "energy_above_hull_meV_per_atom": 26, "cohesive_energy_eV_per_atom": 3.35, "band_gap_eV": 2.5, "gap_is_direct": true, "least_direct_gap_eV": 2.5, "density_g_per_cm3": 4.25, "volume_Å3_per_atom": 24.19, "magnetic_order": "none", "dimensions_of_bonding": 3, "is_polar": true, "nearest_neighbours_Å": {"Zn–Se": 2.45, "Mg–Se": 2.55}, "neighbours": {"Mg1 and Mg2": "4 Se at 2.55 to 2.57 Å [MgSe₄ tetrahedron]", "Zn1 and Zn2": "4 Se at 2.45 to 2.46 Å [ZnSe₄ tetrahedron]", "Se1 and Se3": "2 Zn at 2.45 to 2.46 Å and 2 Mg at 2.55 to 2.56 Å", "Se2": "1 Zn at 2.45 Å and 3 Mg at 2.55 Å", "Se4": "3 Zn (1 at 2.45 and 2 at 2.46 Å) and 1 Mg at 2.57 Å"}, "lowest_mixture_of_other_formulas": [{"formula": "MgSe", "space_group": "Fm-3m", "share_of_atoms": 0.5, "formation_energy_eV_per_atom": -1.473, "structure_is_from": "the Materials Project"}, {"formula": "ZnSe", "space_group": "F-43m", "share_of_atoms": 0.5, "formation_energy_eV_per_atom": -0.828, "structure_is_from": "the Materials Project"}], "energy_above_that_mixture_meV_per_atom": 26}, "structure": {"cell": {"a": 13.558, "b": 4.078, "c": 7.106, "beta": 99.82}, "sites": [["Mg", "2a", 0, 0, 0], ["Mg", "2a", 0.2461, 0, 0.7402], ["Zn", "2a", 0.4944, 0, 0.492], ["Zn", "2a", 0.7483, 0, 0.2495], ["Se", "2a", 0.1913, 0, 0.0683], ["Se", "2a", 0.4371, 0, 0.8005], ["Se", "2a", 0.6781, 0, 0.5452], ["Se", "2a", 0.932, 0, 0.3161]], "relaxed_in": "r²SCAN+rVV10", "before_relaxation": {"source": "a calculated one from the Alexandria database", "space_group": "Cm", "cell": {"a": 13.757, "b": 4.138, "c": 7.203, "beta": 99.88}, "sites": [["Mg", "2a", 0, 0, 0], ["Mg", "2a", 0.2463, 0, 0.7406], ["Zn", "2a", 0.495, 0, 0.4931], ["Zn", "2a", 0.7484, 0, 0.2492], ["Se", "2a", 0.1909, 0, 0.0675], ["Se", "2a", 0.4371, 0, 0.8015], ["Se", "2a", 0.6789, 0, 0.5464], ["Se", "2a", 0.9324, 0, 0.3158]]}}, "notes_on_the_results": {"notes": ["Through its 4 Se, each Mg shares corners with 5 Mg (Mg–Se–Mg 106 to 109°) and 7 Zn. Through its 4 Se, each Zn shares corners with 7 Mg and 5 Zn (Zn–Se–Zn 110 to 114°).", "Another structure of this formula, one from Alexandria in space group Pna2_1, lies 2 meV per atom below the crystal, which counts as a tie, and has nearly the same volume.", "No moments survive from a start with parallel spins.", "The band gap is direct, at Γ."]}, "run_times": {"relaxation_and_ground_state": ["The learned potential PET-MAD, first guess at the structure, which DFT may not use (8 atoms): 12 s on 4 vCPUs (AMD EPYC).", "r²SCAN+rVV10 single point, 2 runs (8 atoms): 17 s (60 k-points, spin-polarised) and 21 s (225 k-points) on 4 vCPUs (AMD EPYC).", "r²SCAN+rVV10 relaxation (8 atoms, 60 k-points, 4 steps): 7 s on 16 vCPUs (AMD EPYC).", "r²SCAN+rVV10 single point with band energies (8 atoms, 60 k-points, bands at 108 k-points): 9 s on 16 vCPUs (AMD EPYC).", "r²SCAN+rVV10 single point with band energies (8 atoms, 60 k-points, bands at 5 k-points): 10 s on 4 vCPUs (AMD EPYC).", "Together these used 8.3 vCPU-minutes."]}}